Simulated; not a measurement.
{"formula": "TaNbNi2B2", "space_group": "Amm2", "property": "relaxed structure and formation energy", "method": {"name": "r²SCAN", "program": "dft", "known_error": "On alloys and other crystals with few anions or none in our tests, it missed measured formation enthalpies by 0.05 eV per atom and volumes by 1.5% on average. Its competing phases and elements may have used any of our builds. Put on one zero, their energies agreed within 0.13 meV per atom in nine of ten, but about one magnetic run in fifty ended in another state."}, "notes": ["A learned potential took the relaxation's first steps, and DFT finished it. No distortion of lower symmetry was looked for, except any that an order of spins or orbitals brings, so the crystal may be unstable against one.", "The values with spin–orbit coupling rest on a further run, with no atom moved. All the others leave it out.", "The hull is built from a list of measured and predicted phases of these elements, in the same method. Most of those were relaxed by a learned potential and then loosely by DFT, which in a few left the potential's cell as it was.", "In our tests the cohesive energies of 22 transition metals missed by 0.4 eV per atom on average, and a compound carries its elements' errors in proportion.", "The states at the Fermi level are averaged over about 0.1 eV.", "A label such as Ni1 counts that element's sites, in the structure's order.", "Our list of phases has no other structure of this formula, so none was compared."], "structure": {"cell": {"a": 3.059, "b": 3.271, "c": 13.231}, "sites": [["Ta", "2a", 0, 0, 0], ["Nb", "2b", 0.5, 0, 0.1978], ["Ni", "2a", 0, 0, 0.8041], ["Ni", "2b", 0.5, 0, 0.3952], ["B", "2a", 0, 0, 0.6337], ["B", "2b", 0.5, 0, 0.5636]], "relaxed_in": "r²SCAN", "before_relaxation": {"source": "a calculated one from the Open Quantum Materials Database", "space_group": "Amm2", "cell": {"a": 3.076, "b": 3.293, "c": 13.35}, "sites": [["Ta", "2a", 0, 0, 0], ["Nb", "2b", 0.5, 0, 0.1966], ["Ni", "2a", 0, 0, 0.8037], ["Ni", "2b", 0.5, 0, 0.395], ["B", "2a", 0, 0, 0.6327], ["B", "2b", 0.5, 0, 0.5635]]}}, "values": {"formation_energy_eV_per_atom": -0.618, "energy_above_hull_meV_per_atom": 29, "cohesive_energy_eV_per_atom": 6.63, "band_gap_eV": 0.0, "states_at_fermi_level_per_eV_per_atom": 0.37, "unenhanced_sommerfeld_coefficient_mJ_per_K2_per_mol_of_atoms": 0.87, "density_g_per_cm3": 10.36, "volume_Å3_per_atom": 11.03, "magnetic_order": "none", "formation_energy_with_spin_orbit_eV_per_atom": -0.618, "band_gap_with_spin_orbit_eV": 0.0, "states_at_fermi_level_with_spin_orbit_per_eV_per_atom": 0.37, "dimensions_of_bonding": 3, "is_polar": true, "nearest_neighbours_Å": {"B–B": 1.79, "Ni–B": 2.23, "Nb–B": 2.39, "Ta–B": 2.39}, "neighbours": {"Ta": "6 B (4 at 2.39 and 2 at 2.41 Å), 5 Ni (1 at 2.59 and 4 at 2.63 Å), 2 Nb at 3.03 Å and 4 Ta (2 at 3.06 and 2 at 3.27 Å)", "Nb": "6 B (4 at 2.39 and 2 at 2.41 Å), 5 Ni (1 at 2.61 and 4 at 2.64 Å), 2 Ta at 3.03 Å and 4 Nb (2 at 3.06 and 2 at 3.27 Å)", "Ni1": "1 B at 2.25 Å, 4 Ni at 2.54 Å, 1 Ta at 2.59 Å and 4 Nb at 2.64 Å", "Ni2": "1 B at 2.23 Å, 4 Ni at 2.54 Å, 1 Nb at 2.61 Å and 4 Ta at 2.63 Å", "B1": "2 B at 1.79 Å (118° apart), 1 Ni at 2.25 Å, 4 Nb at 2.39 Å and 2 Ta at 2.41 Å", "B2": "2 B at 1.79 Å (118° apart), 1 Ni at 2.23 Å, 4 Ta at 2.39 Å and 2 Nb at 2.41 Å"}, "lowest_mixture_of_other_formulas": [{"formula": "NbNiB", "space_group": "Pnma", "share_of_atoms": 0.5, "formation_energy_eV_per_atom": -0.622, "structure_is_from": "our own calculations"}, {"formula": "TaNiB", "space_group": "Pnma", "share_of_atoms": 0.5, "formation_energy_eV_per_atom": -0.67, "structure_is_from": "our own calculations"}], "energy_above_that_mixture_meV_per_atom": 29}, "notes_on_the_results": {"notes": ["The formation energy is relative to bcc Ta, bcc Nb, ferromagnetic fcc Ni and α-rhombohedral B.", "No lower state came from starting with parallel spins."]}, "run_times": {"relaxation_and_ground_state": ["The learned potential PET-OMat, first guess at the structure, which DFT may not use (6 atoms): 9 s on 4 vCPUs (AMD EPYC).", "r²SCAN single point, 5 runs (6 atoms): from 10 s (512 k-points, light settings) to 19 s (1,404 k-points) on 4 vCPUs (AMD EPYC), summing to 69 s.", "r²SCAN relaxation (6 atoms, 540 k-points, 6 steps): 14 s on 4 vCPUs (AMD EPYC).", "r²SCAN single point with band energies (6 atoms, 630 k-points, bands at 529 k-points): 8 s on 16 vCPUs (AMD EPYC).", "r²SCAN single point with density of states (6 atoms, 324 k-points, 2,592-point k-mesh for the density of states): 16 s on 4 vCPUs (AMD EPYC).", "r²SCAN+SOC single point with density of states (6 atoms, 324 k-points, 2,592-point k-mesh for the density of states): 23 s on 16 vCPUs (AMD EPYC).", "Together these used 15 vCPU-minutes."]}}